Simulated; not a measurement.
{"formula": "Rb2ZnPu3O12", "space_group": "R-3m", "property": "band gap", "method": {"name": "HSE06, without phonons or spin–orbit coupling", "program": "dft", "known_error": "We have no test on such magnets, and in our tests on four magnetic dioxides of actinides HSE06 missed the measured gap by 0.3 eV on average."}, "notes": ["Whether the gap is direct is judged in the zone of the magnetic cell, which is twice as large as the crystal's primitive cell and folds its bands.", "Spin–orbit coupling, which is left out, splits a partly filled f shell, and may change this gap markedly.", "The remaining notes are on the crystal's structure and ground state.", "A partly filled 5f shell has several states in r²SCAN, and a calculation can end in one that is up to 0.1 eV per atom above the lowest, with another gap and another ranking of the magnetic orders.", "r²SCAN puts the filled 5f levels of plutonium too high and the empty ones too low, so the real gap may be much wider than r²SCAN's, as it was by 1.5 to 2 eV in our tests of three dioxides.", "r²SCAN can choose the wrong magnetic order, or give one to a crystal that really has none."], "caution": "The crystal's structure or ground state is in some doubt; see the notes after the results.", "values": {"band_gap_eV": 2.65, "gap_type": "indirect", "least_direct_gap_eV": 2.69, "band_gap_with_spin_orbit_eV": null}, "structure": {"cell": {"a": 7.813, "c": 17.289}, "sites": [["Rb", "6c", 0, 0, 0.3751], ["Zn", "3a", 0, 0, 0], ["Pu", "9d", 0.5, 0, 0.5], ["O", "18h", 0.1301, 0.8699, 0.1933], ["O", "18h", 0.128, 0.872, 0.9358]], "relaxed_in": "r²SCAN", "starting_structure": "a calculated one from the Alexandria database"}, "ground_state": {"method": "r²SCAN", "program": "dft", "energy_above_hull_meV_per_atom": 61, "band_gap_eV": 1.08, "band_gap_with_spin_orbit_eV": 0.77, "magnetic_order": "antiferromagnetic", "kind_of_order_is_decided_in_this_method": false}, "notes_on_the_results": {"notes": ["HSE06 with spin–orbit coupling isn't set up here for magnets. The change that the coupling makes in r²SCAN would leave a gap of 2.35 eV, but what it does to this partly filled shell there needn't hold in HSE06.", "The remaining notes are on the crystal's structure and ground state.", "The ground state's moments on plutonium are the spins alone, without the orbital moments that spin–orbit coupling brings. The real moments on plutonium, and their order, may be quite different, or they may vanish.", "In its magnetic order, a distortion strains the crystal by up to 1.0% and shifts atoms by up to 0.09 Å, which is averaged out in the structure that is given.", "The ground state's band edges weren't searched for again with spin–orbit coupling, so its gap with that may be too wide."]}, "run_times": {"this_property": ["HSE06 single point with band energies (36 atoms, 12 k-points, bands at 6 k-points, spin-polarised): 26 min on 16 vCPUs (AMD EPYC).", "HSE06 single point with band energies (36 atoms, 12 k-points, bands at 6 k-points, spin-polarised): 17 min on 32 vCPUs (Intel Xeon).", "PBEsol+U single point, 2 runs (36 atoms, 4 k-points, spin-polarised): 50 to 52 s each on 4 vCPUs (Intel Xeon).", "PBEsol+U search for the lowest filling of the orbitals (36 atoms, 4 k-points, spin-polarised, light settings): 3.8 min on 4 vCPUs (Intel Xeon).", "Together these used 16 vCPU-hours."]}}